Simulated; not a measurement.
{"formula": "ZnTe", "space_group": "F-43m", "property": "point defect", "of": {"defect": "S on Te's site"}, "method": {"name": "r²SCAN+rVV10 supercell at one k-point, searched from several starting structures in PBEsol, corrected for its size, and set against HSE06's band edges, with the energies of the states that are stable or nearly so from a larger supercell of 128 atoms", "program": "VASP 6.6.1, with our DFT code for the band edges and the permittivity, and pydefect 0.10.1 for the correction", "known_error": "This sort of defect wasn't checked systematically, but donors' levels deeper than 0.1 eV were 0.4 eV from measured ones on average, and anion vacancies' 0.6 eV; formation energies were 0.5 eV off for Schottky and Frenkel pairs, nearly all in halides, and a like calculation of neutral oxygen vacancies was 0.8 eV off; those tests had no larger supercell."}, "notes": ["Charges from +2 to −2 were calculated, in a supercell of 54 atoms whose images lie 12.9 Å apart. There, at one mean-value k-point, away from Γ, VASP relaxed 17 defect structures with PBEsol, and then, with r²SCAN+rVV10, the best at each charge that the defect held. A relaxation stops, often at its first step in the second functional, once it is predicted to gain under 4 meV more in the first or 8 meV in the second, and that gain is counted. One that runs out of steps may have up to 50 meV left. The size correction (after Kumagai and Oba) uses a static permittivity of 10.3.", "The remaining notes are on the crystal's structure and ground state.", "The gap in r²SCAN+rVV10 is typically 20 to 30% too narrow, by our tests.", "With spin–orbit coupling a gap in r²SCAN+rVV10 is usually too narrow, so it needn't be nearer the real one than the gap without."], "caution": "Some of these results are doubtful; see the notes after them.", "structure": {"cell": {"a": 6.082}, "sites": [["Zn", "4a", 0, 0, 0], ["Te", "4c", 0.25, 0.25, 0.25]], "relaxed_in": "r²SCAN+rVV10", "starting_structure": "a measured one from the Crystallography Open Database"}, "values": {"host_band_gap_eV": 2.32, "stable_charges": [0], "transition_levels": [], "formation_energy_with_fermi_level_at_valence_band_top_eV": {"0": 0.42, "-1": 3.32}, "formation_energy_with_fermi_level_in_mid_gap_eV": 0.42, "growth_for_these_energies": {"favours_the_defect": "most", "chemical_potentials_from_elements_at_0_K_eV": {"S": -0.88, "Te": 0.0}, "in_equilibrium_with": ["solid ZnS from the Materials Project"]}}, "ground_state": {"method": "r²SCAN+rVV10", "program": "our DFT code", "energy_above_hull_meV_per_atom": 0, "magnetic_order": "none"}, "notes_on_the_results": {"notes": ["Aligned by the mean electrostatic potential, HSE06's valence-band top lies 0.26 eV below r²SCAN+rVV10's, and its conduction-band bottom 0.22 eV above r²SCAN+rVV10's, whose gap is 1.84 eV with the supercell's settings. These values leave out spin–orbit coupling, which narrows the ground state's gap by 0.28 eV. Unless it is said below, a deep level stays put while those edges move, so its depth changes by that edge's shift.", "With r²SCAN+rVV10, VASP also relaxed the states that are stable or nearly so in a larger supercell, of 128 atoms whose images lie 17.2 Å apart, and corrected them likewise. That changed their energies by −0.05 eV at 0. The results include those changes, while the structures and any other state's energy are the first cell's. Counting from the valence-band top, the first cell alone gave no level in the gap.", "The defect is neutral at every Fermi level, with no level in the gap.", "At a charge of 0, it has 4 Zn at 2.40 to 2.43 Å, where Te had 4 Zn at 2.63 Å.", "With the Fermi level at the valence-band top, the formation energy is 2.50 eV at a charge of +2 and 6.51 eV at −2. By these runs those charges are never stable, and in a larger cell the defect may not keep them.", "At a charge of −1, where it isn't stable, the last carriers may be the band's own, which only so small a cell holds near the defect. An electron that might trap itself beside it wasn't sought. Only the nearest neighbours are listed, so longer bonds may be left out.", "The functionals r²SCAN+rVV10, HSE06 and DD-RSH-CAM agree that this defect stays neutral, with no donor or acceptor level. These results aren't independent: each hybrid starts from r²SCAN+rVV10's structures and spins and tries no other charge, and r²SCAN+rVV10 takes HSE06's band edges."]}, "run_times": {"this_property": ["Our DFT code, r²SCAN single point, 2 runs (2 atoms): 4 s (6×6×6 k-mesh) and 5 s (9×9×9 k-mesh) on 4 vCPUs (AMD EPYC).", "Our DFT code, r²SCAN single point with band energies, 3 runs (2 atoms): from 3 s (6×6×6 k-mesh, bands at 9 k-points) to 4 s (6×6×6 k-mesh, bands at 45 k-points) on 4 vCPUs (AMD EPYC), summing to 10 s.", "Our DFT code, HSE06 single point with band energies (2 atoms, 6×6×6 k-mesh, bands at 3 k-points): 14 s on 16 vCPUs (AMD EPYC).", "Our DFT code, r²SCAN DFPT Γ-point phonons, permittivity and Born charges with their ground state (2 atoms, 7×7×7 k-mesh, further k-points of its own for the field's response): 13 s on 4 vCPUs (AMD EPYC).", "pydefect, finite-size charge corrections, 16 runs: 2 to 3 s each on 4 vCPUs (AMD EPYC), summing to 34 s.", "Its runs, timed or not, include those on the perfect crystal, and any on an element, but not those behind its hull of competing phases."]}}